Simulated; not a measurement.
{"formula": "Ca2RhH5", "space_group": "I4mm", "property": "refractive index and optical absorption", "method": {"name": "r²SCAN by independent particles, moved to HSE06's gap, without excitons, local fields, phonons or spin–orbit coupling", "program": "dft", "known_error": "In our tests on 54 crystals with direct gaps over 1.2 eV, it missed the refractive index measured below the gap by 3% on average, while Abbe numbers were about a quarter too high, and absorption near the edge was often only half the measured."}, "notes": ["The onsets share the error of HSE06's gap. In our tests on 13 compounds of Ru, Rh or Os without moments, to which it gave under 2.3 eV, HSE06's gap was always wider than the measured one, by 0.35 eV on average.", "Coordinates of k are in the reciprocal axes of the conventional cell."], "structure": {"cell": {"a": 5.036, "c": 7.345}, "sites": [["Ca", "4b", 0, 0.5, 0], ["Rh", "2a", 0, 0, 0.2426], ["H", "2a", 0, 0, 0.0021], ["H", "8c", 0.2332, 0.2332, 0.257]], "relaxed_in": "r²SCAN", "starting_structure": "a calculated one, made by putting other elements into a structure from the Materials Project or the Crystallography Open Database and relaxing it with the learned potential PET-OMat"}, "values": {"refractive_index_at_long_wavelengths": 2.49, "electronic_permittivity": 6.19, "refractive_index_at_589_nm": 2.75, "refractive_index_at_589_nm_by_polarisation": {"across c": 2.81, "along c": 2.7}, "birefringence_at_long_wavelengths": 0.39, "birefringence_at_589_nm": 0.107, "abbe_number": null, "onset_of_direct_absorption_at_1_per_μm_eV": 1.45, "onset_above_band_gap_eV": 0.0, "onset_of_direct_absorption_at_10_per_μm_eV": 1.77, "direct_absorption_at_589_nm_per_μm": 17, "efficiency_of_an_ideal_solar_cell_0.5_μm_thick_by_direct_absorption_percent": 32.6}, "ground_state": {"method": "r²SCAN", "program": "dft", "energy_above_hull_meV_per_atom": 0, "magnetic_order": "none"}, "notes_on_the_results": {"notes": ["Every transition is moved up by 0.57 eV, which makes the least direct gap 1.45 eV, as in HSE06. That is also its band gap.", "The transition across r²SCAN's least direct gap, at the zone-boundary point k = (0.5, 0.5, 0), is weak: its Kane energy 2|p|²/m is 0.75 eV, as a mean over polarisations (0.00 across c and 2.3 along c). No transition at that point up to 3.0 eV higher has a mean Kane energy of 1 eV.", "Some polarisation reaches 1 per μm at 1.45 eV, and at 1.55 eV all of them do, a spread of 0.10 eV. By axis, it is first reached at 1.55 eV across c and 1.45 eV along c.", "Up to 8 eV, the mean ε₂, smoothed by 0.1 eV, has 5 peaks, of which the lowest in energy and the most prominent are 4.9 at 2.2 eV, 4.1 at 3.1 eV, 5.6 at 3.6 eV and 6.7 at 5.8 eV.", "Light of 589 nm lies above the direct gap, so the index there is the real part of a complex one, which we haven't tested and which can change fast with the wavelength. The mean index doesn't rise from 656 nm to 486, where it is 2.79 and 2.11, so it has no Abbe number.", "Sunlight (AM1.5G) offers 30.9 mA/cm² above the band gap of 1.45 eV, of which a film 500 nm thick on a mirror, with no reflection at its front, absorbs 30.7. With only the radiative loss of a perfect absorber with that gap, a film's efficiency would be 32.6%.", "The remaining notes are on the crystal's structure and ground state.", "At its size, the gap in r²SCAN is typically 20 to 40% too narrow, by our tests, and can be under half the real one."]}, "run_times": {"this_property": ["HSE06 single point with band energies (8 atoms, 6×6×6 k-mesh, bands at 1 k-point): 12 s on 16 vCPUs (AMD EPYC).", "r²SCAN single point with independent-particle optics (8 atoms, 7×7×7 k-mesh, 59 bands, k·p interpolation between the k-points): 25 s on 4 vCPUs (Intel Xeon).", "r²SCAN single point with independent-particle optics (8 atoms, 7×7×7 k-mesh, 1 k-point for the optics, 26 empty bands): 9 s on 4 vCPUs (Intel Xeon).", "Together these used 5.5 vCPU-minutes."]}}